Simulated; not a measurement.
{"property": "migration barrier of a dopant or an impurity", "host": "Al2O3", "host_structure": "θ-phase", "guest": "Fe", "defect": "interstitial Fe", "charge": 1, "unpaired_electrons": 3, "choice_of_charge": "A rough first look in r²SCAN tried the charges +3, +2, +1 and 0. This one was taken as the lowest of those over part of the gap. It needn't be the stable one at a given Fermi level.", "definition": "The highest point of the lowest path that was found on which the guest can travel without end in at least one direction, counted from the defect's lowest form (a form is a relaxed local minimum), at a fixed charge and spin. As for diffusion in equilibrium, the path needn't pass through that form, though a guest that starts there has to get out of it first. The guest may take a host atom's site while that atom stays beside it (within 3.3 Å for the lowest form, unless the path has a lower one, and about 4.7 Å on the way, or 0.3 Å more in the larger cell). It leaves out the energy to form the defect, and any trapping at others.", "method": "Plane-wave PAW DFT in our DFT code, on the host's r²SCAN lattice, with the supercell fixed and all atoms free. Forms were relaxed from many starts and joined by climbing-image elastic bands, in r²SCAN at 420 eV, in 100 sites with one mean-value k-point. The search then went on from its low forms and hops in 240 sites with the Γ point. In all it took 147 relaxations and 109 bands in r²SCAN. r²SCAN's barrier is from single points on the deciding structures, at 520 eV with one mean-value k-point. HSE06's adds to each of those the change from r²SCAN to HSE06 in the 100-site cell, where both relaxed the forms and the bands. HSE06 had no search of its own. The number of unpaired electrons was held, and a path on which it changes could be lower. A charged cell has a uniform background, and no correction, which would nearly cancel in a barrier. There is no zero-point, thermal, spin–orbit or added dispersion term.", "known_errors": "Against measured barriers of interstitials, r²SCAN missed 13 in covalent semiconductors, mostly silicon, by 0.11 eV on average (at worst 0.75 too low); 5 of H, Li and He in TiO₂, SnO₂ and In₂O₃ by 0.42 eV on average (at worst 1.15 too low); and 10 loosely measured ones, most in nitrides, by 0.43 eV on average (at worst 1.15 too low). HSE06 did about as well. None was of a halogen or in HfO₂, ZrO₂ or Al₂O₃, and a measured barrier can include trapping or be along a harder direction. The search can miss a lower form or path. A second one, with other random starts and twice the effort, moved 3 of 97 barriers by over 0.1 eV. VASP, on the same structures, came within 0.02 eV of 18 r²SCAN barriers of closed-shell defects in hosts with a gap, on average, and 0.11 at worst.", "migration_barrier_eV": {"r2SCAN": 0.24, "HSE06": 0.24}, "r2SCAN_barrier_is_for_travel": "along [0 1 0]", "directions": {"about": "These are r²SCAN's as relaxed, and those by extent count from form A. Directions and planes are in the conventional cell, and stand for their equivalents, which together may span more dimensions than one path does. All but the lowest had a lighter search, and so are upper bounds.", "r2SCAN_barriers_by_extent_of_travel_eV": {"along [0 1 0]": 0.24, "within the (2 0 -1) plane": 2.42, "in all three dimensions": 2.54}}, "path": {"about": "Structures and energies here are r²SCAN's as relaxed, before the final single points, and energies count from form A. A letter stands for all of a form's copies by symmetry, and a hop may be taken either way. Up to five of the lowest forms are listed, with those on the path. Other atoms than those named may lie well off their sites.", "forms": {"A": {"r2SCAN_energy_eV": 0.0, "is": "Fe between the sites. Nearest to the guest are 3 O at 1.82 to 1.98 Å."}, "B": {"r2SCAN_energy_eV": 1.15, "is": "Fe 0.9 Å from a site of Al, with a displaced Al atom 2.2 Å from it. Nearest to the guest are 3 O at 1.88 to 2.01 Å and 1 Al at 2.21 Å."}, "C": {"r2SCAN_energy_eV": 1.16, "is": "Fe 0.9 Å from a site of Al, with a displaced Al atom 2.2 Å from it. Nearest to the guest are 3 O at 1.89 to 1.98 Å, 1 Al at 2.19 Å and 1 O at 2.35 Å."}, "D": {"r2SCAN_energy_eV": 1.19, "is": "Fe between the sites, with a displaced Al atom 2.3 Å from it. Nearest to the guest are 3 O at 1.81 to 1.97 Å."}, "E": {"r2SCAN_energy_eV": 2.08, "is": "Fe between the sites. Nearest to the guest are 2 O at 1.86 Å and 4 O at 2.29 Å."}}, "hops": [{"hop": 1, "between": ["A", "A"], "largest_moves": "Fe by 1.5 Å", "r2SCAN_energies_along_it_eV": [0.0, 0.1, 0.24, 0.1, 0.0], "is_the_highest": true}], "a_sequence_of_hops_that_repeats": [1], "at_the_highest_saddle": "Nearest to the guest are 2 O at 1.82 Å."}, "other_spins_with_energies_over_this_lowest_form": [{"unpaired_electrons": 1, "lowest_form_eV": {"r2SCAN_in_the_smaller_cell": 0.8}, "top_of_its_path_eV": {"r2SCAN_in_the_smaller_cell": 0.92}}], "r2SCAN_as_relaxed_by_sites_in_the_supercell_eV": {"100": 0.24, "240": 0.24, "100, for the larger cell's form and saddle": 0.24}, "structures": {"about": "The cells are the host's r²SCAN ones. The atoms are those within 4.5 Å of the guest, in Å from it, as r²SCAN relaxed them. The saddle needn't lie beside the lowest form.", "space_group": "C2/m (12)", "conventional_cell_ang": [[11.807, 0.0, 0.0], [0.0, 2.909, 0.0], [-1.365, 0.0, 5.451]], "supercell_ang": [[2.729, 8.728, -10.903], [2.729, -8.728, -10.903], [-13.171, 0.0, 5.451]], "lowest_form": ["Fe 0.00 0.00 0.00", "O -1.69 0.01 0.66", "O 1.23 -1.44 -0.57", "O 1.22 1.44 -0.57", "Al -1.92 0.00 -1.22", "O -0.43 0.00 -2.34", "Al 1.57 -1.46 1.22", "Al 1.57 1.46 1.22", "Al 1.59 0.00 -1.90", "O 0.18 -1.44 2.38", "O 0.18 1.45 2.38", "O 2.50 0.01 1.49", "Al -1.74 -1.50 1.84", "Al -1.74 1.51 1.84", "O -1.35 -2.87 0.64", "O -1.35 2.88 0.64", "O -2.73 -1.50 -1.41", "O -2.73 1.51 -1.41", "Al -1.73 -2.90 -1.08", "Al -1.73 2.91 -1.08", "O 3.33 0.00 -1.39", "O -1.82 0.00 3.15", "Al 1.43 -2.93 -1.72", "Al 1.43 2.94 -1.72", "O -0.41 -2.87 -2.31", "O -0.41 2.88 -2.31", "O 1.59 -1.44 -3.09", "O 1.59 1.45 -3.09", "Al 0.03 0.00 3.77", "Al -0.28 -1.45 -3.70", "Al -0.28 1.46 -3.70", "O 2.45 -2.93 1.45", "O 2.45 2.94 1.45", "O -3.55 -1.48 1.48", "O -3.55 1.49 1.48", "O 1.88 0.00 4.08"], "highest_saddle": ["Fe 0.00 0.00 0.00", "O -1.53 -0.78 0.61", "O 1.53 0.78 -0.61", "Al -1.78 -0.75 -1.25", "Al 1.78 0.75 1.25", "O 1.22 -2.09 -0.60", "O -1.22 2.09 0.60", "O 0.32 0.71 2.38", "O -0.32 -0.71 -2.38", "Al 1.67 -0.75 -1.87", "Al -1.67 0.75 1.87", "Al 1.62 -2.15 1.13", "Al -1.62 2.15 -1.13", "O 2.62 -0.75 1.46", "O -2.62 0.75 -1.46", "O 0.28 -2.16 2.34", "O -0.28 2.16 -2.34", "Al -1.59 -2.24 1.78", "Al 1.59 2.24 -1.78", "O -1.71 -0.72 3.12", "O 1.71 0.72 -3.12", "O -2.60 -2.25 -1.45", "O 2.60 2.25 1.45", "O 3.44 -0.74 -1.43", "O -3.44 0.74 1.43", "Al 0.16 -0.73 3.74", "Al -0.16 0.73 -3.74", "O -1.23 -3.63 0.60", "O 1.23 3.63 -0.60", "Al -1.61 -3.66 -1.11", "Al 1.61 3.66 1.11", "O 1.70 -2.18 -3.11", "O -1.70 2.18 3.11", "Al 1.52 -3.63 -1.73", "Al -1.52 3.63 1.73", "O -0.31 -3.61 -2.35", "O 0.31 3.61 2.35", "O -3.42 -2.22 1.44", "O 3.42 2.22 -1.44", "Al -0.16 -2.18 -3.74", "Al 0.16 2.18 3.74"]}, "warnings_in_any_run_including_those_set_aside": {"cutoff_below_recommended": "The cutoff of 420 eV is below the recommended 500 eV.", "changed_orbitals": "An atom's p, d or f electrons moved to other orbitals or atoms between two SCF runs.", "changed_spin": "The magnetic moment of an atom or the cell changed by 0.4 Bohr magnetons between two SCF runs.", "neb_electronic_states": "The barrier may be based on energies from two different electronic states.", "neb_end_point": "The last end point is at least 0.657 eV higher than another geometry on the same side of the energy maximum, so the barrier from this end point is underestimated.", "barrier_in_doubt": "The path is highest at an end point, so it has no barrier, to the accuracy of force_tolerance.", "lost_moment": "An atom or the cell lost its initial magnetic moment.", "band_order_not_read": "Two electronic states cross at the path's highest point."}, "run_times": ["a first look at one charge, with several r²SCAN relaxations side by side, in our DFT code (101 atoms): 513 s on 16 vCPUs (AMD EPYC).", "a stretch of the search, which is many r²SCAN relaxations and elastic bands, in our DFT code, 6 runs (101 to 241 atoms): 586 to 8,994 s each on 16 vCPUs (AMD EPYC, Intel Xeon).", "r²SCAN single point, in our DFT code, 6 runs (101 atoms): 18 to 29 s each on 16 vCPUs (AMD EPYC, Intel Xeon).", "r²SCAN single point, at the higher cutoff and on the finer mesh, in our DFT code, 2 runs (241 atoms): 73 to 80 s each on 16 vCPUs (AMD EPYC).", "relaxations in r²SCAN and then in HSE06, in our DFT code (101 atoms): 141 s on 16 vCPUs (AMD EPYC).", "elastic bands in r²SCAN and then in HSE06, with their ends' relaxations, in our DFT code (101 atoms): 600 s on 16 vCPUs (AMD EPYC).", "HSE06 single point, in our DFT code (101 atoms): 124 s on 16 vCPUs (AMD EPYC)."]}